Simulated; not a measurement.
{"formula": "AgTaNbS4", "space_group": "P3m1", "property": "plasma frequency and Fermi velocity", "method": {"name": "r²SCAN+rVV10", "program": "The DFT code and BoltzTraP2 26.3.1", "known_error": "In our tests on 28 metals, its plasma frequencies missed the measured ones by 13% in the median and were mostly too high, most of all in the magnets Fe and FeSn, at 1.7 and 2.6 times the measured."}, "notes": ["BoltzTraP2 interpolated the bands from 483 irreducible k-points. The sums over the Fermi surface are at 300 K, without spin–orbit coupling. The plasma frequency is Drude's, unscreened. All electrons are taken to have one mean free path λ, which isn't calculated. Correlations that make electrons heavier are left out."], "values": {"plasma_frequency_eV": 2.47, "rms_fermi_velocity_1e5_m_per_s": 3.51, "resistivity_times_mean_free_path_1e-16_ohm_m2": 28.7, "lowest_plasma_frequency_eV": 0.47, "highest_plasma_frequency_eV": 3.0, "resistivity_times_mean_free_path_along_best_axis_1e-16_ohm_m2": 19.4, "resistivity_times_mean_free_path_along_worst_axis_1e-16_ohm_m2": 657}, "structure": {"cell": {"a": 3.359, "c": 13.404}, "sites": [["Ag", "1a", 0, 0, 0], ["Ta", "1b", "1/3", "2/3", 0.2951], ["Nb", "1a", 0, 0, 0.7459], ["S", "1a", 0, 0, 0.1794], ["S", "1a", 0, 0, 0.4073], ["S", "1b", "1/3", "2/3", 0.6331], ["S", "1b", "1/3", "2/3", 0.8635]], "relaxed_in": "r²SCAN+rVV10", "starting_structure": "a calculated one, made by putting other elements into a structure from the Materials Project or the Crystallography Open Database and relaxing it with the learned potential PET-OMat"}, "ground_state": {"method": "r²SCAN+rVV10", "program": "dft", "energy_above_hull_meV_per_atom": 18, "magnetic_order": "none"}, "notes_on_the_results": {"notes": ["The plasma frequency is 3.00 eV in the ab plane and 0.47 along c, with a root mean square of 2.47. On their own k-mesh, these sums have 0.35 states per eV and atom at the Fermi level.", "The resistivity times λ is 19.4 × 10⁻¹⁶ Ω m² in the ab plane and 657 along c, with a harmonic mean of 28.7."]}, "run_times": {"this_property": ["r²SCAN+rVV10 single point with band energies (7 atoms, 432 k-points, bands at 88 k-points): 15 s on 4 vCPUs (AMD EPYC).", "r²SCAN+rVV10 single point with band energies, 4 runs (7 atoms, 432 k-points): from 8 s (bands at 176 k-points) to 13 s (bands at 320 k-points) on 16 vCPUs (AMD EPYC), summing to 45 s.", "BoltzTraP2, band interpolation and Boltzmann transport, 3 runs (7 atoms, 2 bands): from 3 s (88 irreducible k-points) to 3 s (483 irreducible k-points) on 4 vCPUs (AMD EPYC), summing to 9 s.", "Together these used 14 vCPU-minutes."]}}